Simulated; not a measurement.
{"formula": "USb", "space_group": "Pm-3m", "property": "orbital make-up of the electronic states", "method": {"name": "r²SCAN+rVV10, with Löwdin's projections of the states", "program": "our DFT code", "known_error": "In our tests on 61 crystals, our DFT code and VASP agreed within 0.05 eV on a centre and 1 point on a share nine times in ten, but another choice of orbitals often changes a share by 10 to 60% of itself, and typically moves a centre by 0.1 eV, or by 0.3 for an early metal's d and 0.7 for a metal's p."}, "notes": ["Our DFT code projects the states on free atoms' orbitals, made orthogonal by Löwdin's method, and our own script averages over energy, so counts and shares are approximate.", "A shell's centre is the mean energy of the middle 80% of its filled states, over all its element's atoms, and its marks are the means around their 10% and 90% points. Its count includes its share of the bonds, so a formally empty shell has one too.", "Energies are from the Fermi level, and states are counted down to −12 eV, or −17 for U 6d, Sb 5s and Sb 5p. A shell may have gaps between its marks, so its centre is a mean and needn't be a level. Weight in a distant band can pull a mark far out, and the centre too.", "In reality the 5f states of U are much changed by spin–orbit coupling and by correlation, which are left out, so their figures are only a rough guide.", "Densities of states are of both spins, and are converged to about 5%, except beside narrow peaks and in dips. Those at the Fermi level are averaged over about 0.1 eV, so beside a steep edge they take in its tail.", "The rest of the states lies in shells that aren't named, such as most elements' outer s, or in no orbital, as between the atoms. Most metals' empty p shells aren't projected on, so their neighbours' counts and shares take in part of that weight.", "The d shell of U is wide enough to take in part of the neighbours' states, so its weight in the filled states and at the Fermi level can be too high.", "These states are calculated without spin–orbit coupling, which would split Sb 5p.", "The remaining notes are on the crystal's structure and ground state.", "A partly filled 5f shell has several states in r²SCAN, and a calculation can end in one that is up to 0.1 eV per atom above the lowest, with another gap and another ranking of the magnetic orders. In our tests, r²SCAN's volumes for metals with moments on uranium ran from 4% too small to 7% too large.", "DFT can miss strong correlation in the 5f bands of uranium, so the real states at the Fermi level may be quite different.", "r²SCAN+rVV10 can give a metal moments that are too large, or that the real one lacks, and can choose the wrong order."], "caution": "The crystal's structure or ground state is in some doubt; see the notes after the results.", "values": {"filled_shells": {"U 6d": {"electrons_per_atom": 2.6, "centre_eV": null, "lower_mark_eV": null, "upper_mark_eV": -0.7}, "U 5f": {"electrons_per_atom": 3.0, "centre_eV": -0.64, "lower_mark_eV": -1.9, "upper_mark_eV": -0.3}, "Sb 5s": {"electrons_per_atom": 1.4, "centre_eV": -9.32, "lower_mark_eV": -10.1, "upper_mark_eV": -6.9}, "Sb 5p": {"electrons_per_atom": 3.2, "centre_eV": -2.6, "lower_mark_eV": -4.3, "upper_mark_eV": -0.8}}, "states_at_the_fermi_level_per_eV_per_atom": 0.24, "mean_states_per_eV_per_atom_in_ranges_from_the_fermi_level": {"−1.5 to 0 eV": 1.52, "−0.3 to 0 eV": null, "0 to 0.3 eV": 0.59, "0 to 1.5 eV": 1.75}, "shares_at_the_fermi_level_percent": {"U 5f": 70, "U 6d": 15, "Sb 5p": 14, "the rest": 1}, "states_at_the_fermi_level_per_eV_per_atom_of_its_element": {"U 6d": 0.069, "U 5f": 0.33, "Sb 5s": 0.001, "Sb 5p": 0.065}}, "structure": {"cell": {"a": 3.738}, "sites": [["U", "1a", 0, 0, 0], ["Sb", "1b", 0.5, 0.5, 0.5]], "relaxed_in": "r²SCAN+rVV10", "starting_structure": "a calculated one from the Materials Project"}, "ground_state": {"method": "r²SCAN+rVV10", "program": "our DFT code", "energy_above_hull_meV_per_atom": null, "magnetic_order": "ferromagnetic"}, "notes_on_the_results": {"notes": ["Part of U 6d lies far down, among the s bands, which pull its lower mark down to −8.5 eV, and can pull its centre too, which comes out at −2.85 eV, so neither is given as a value.", "No value is given for the mean density of states from −0.3 to 0 eV, since the k-mesh may be too coarse for it.", "Within 1.5 eV of the Fermi level the density of states, per eV and atom and averaged over about 0.1 eV, is highest (4.35) at +1.40 eV.", "The remaining notes are on the crystal's structure and ground state.", "The ground state's moments on uranium are the spins alone, without the orbital moments that spin–orbit coupling brings. The real moments on uranium, and their order, may be quite different, and in many such metals they vanish."]}, "run_times": {"this_property": ["Our DFT code, r²SCAN+rVV10 single point with density of states (2 atoms, 10×10×10 k-mesh, 18×18×18 k-mesh for the density of states, spin-polarised): 23 s on 4 vCPUs (AMD EPYC)."]}}